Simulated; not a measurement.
{"formula": "Co2Si", "space_group": "Pnma", "property": "dilute substitutional solute", "of": {"solute": "Fe"}, "method": {"name": "r²SCAN supercell, relaxed in a fixed cell and corrected for its strain", "program": "dft", "known_error": "In pure non-magnetic metals, plain r²SCAN missed 22 measured heats of solution by 0.13 eV on average and up to 0.5, 32 changes of volume by 0.6 Å³ and up to 3.8, with transition metals' the worst, and 18 bindings with a vacancy by 0.07 eV and up to 0.2, and all three heats at saturation were 0.3 to 0.7 eV too high; no compound was checked; no magnet was checked in this functional."}, "notes": ["Those differ slightly, which adds to the error of any difference between the runs, and can by itself fail a check.", "One atom of Fe took the place of one of Co or Si in a ferromagnetic supercell of 72 atoms that repeats every 9.3 Å, and the atoms were relaxed in the fixed cell. Each of three unlike sites was calculated.", "No site between the atoms was calculated. Each relaxation kept its starting symmetry, so a lower form with less would have been missed. Zero-point motion and the entropy of vibrations are left out.", "An element's sites are numbered in the order in which the structure lists them.", "The remaining notes are on the crystal's structure and ground state.", "r²SCAN puts the magnetic metals Cr, Fe and Co too low in energy beside many of their compounds, so one that has been made can seem unstable, most of all where that element is among its competing phases.", "r²SCAN can give a metal moments that are too large, or that the real one lacks, and can choose the wrong order."], "caution": "The crystal's structure or ground state is in some doubt; see the notes after the results.", "structure": {"cell": {"a": 4.853, "b": 3.705, "c": 6.966}, "sites": [["Co", "4c", 0.0353, 0.25, 0.2211], ["Co", "4c", 0.1726, 0.25, 0.5633], ["Si", "4c", 0.201, 0.25, 0.8961]], "relaxed_in": "r²SCAN", "starting_structure": "a measured one from the Crystallography Open Database"}, "values": {"replaces": "Co", "site": ["Co", "4c", 0.0353, 0.25, 0.2211], "heat_of_solution_from_its_element_eV": -0.02, "chemical_potential_of_the_replaced_atom_for_that_heat_from_its_element_eV": 0.0, "heat_of_solution_at_saturation_eV": 0.73, "change_of_volume_Å3_per_solute_atom": 2.1, "solute_moment_μB": 2.7}, "ground_state": {"method": "r²SCAN", "program": "dft", "energy_above_hull_meV_per_atom": 4, "magnetic_order": "ferromagnetic"}, "notes_on_the_results": {"notes": ["Its heat of solution on Co1 is −0.02 eV, counted from ferromagnetic bcc Fe (space group Im-3m). That is for the growth of the host that favours the solute most, with a chemical potential, counted from the element at 0 K, of 0.00 eV for Co, in equilibrium with solid CoSi from the Materials Project. It would be 0.37 eV on Si and 0.39 eV on Co2, in the growth that favours each. At saturation the heat on Co1 is 0.73 eV, with chemical potentials, counted from the elements at 0 K, of −0.76 eV for Fe and 0.00 eV for Co, in equilibrium with solid CoSi from the Materials Project and solid FeCo₅Si₂ from our own calculations. That heat depends on how stable solid FeCo₅Si₂ really is, for which only a predicted structure was used. The higher that is, the less dissolves. r²SCAN puts the magnetic metal Fe too low in energy beside many of its compounds, so a heat that is counted from it may be some tenths of an eV too high, above all where the solute loses its moment.", "Relaxing moves the nearest atoms: 5 Si by 0.09 Å outwards on average; 8 Co by between 0.07 Å inwards and 0.03 Å outwards. By the cell's stress and the host's bulk modulus, each atom of Fe would swell the crystal by 2.1 Å³, or 21% of a mean atom's volume. The Fe has a moment of 2.73 μB, along the host's. It changes the crystal's net moment by +1.73 μB.", "The remaining notes are on the crystal's structure and ground state.", "Learned potentials relaxed some other structures of this formula and put them higher, and DFT didn't calculate them, so one may still be lower."]}, "run_times": {"this_property": ["Choice of a supercell: 2 s on 16 vCPUs (AMD EPYC).", "r²SCAN single point, 8 runs (spin-polarised): from 69 s (12 atoms, 1,152 k-points) to 3.2 min (72 atoms, 24 k-points) on 16 vCPUs (AMD EPYC), summing to 19 min.", "r²SCAN single point, 3 runs (72 atoms, 192 k-points, spin-polarised): 8.9 to 10 min each on 32 vCPUs (AMD EPYC), summing to 29 min.", "r²SCAN relaxation in a fixed cell, 6 runs (72 atoms, 24 k-points, spin-polarised): from 3.7 min (4 steps) to 5.6 min (5 steps) on 16 vCPUs, summing to 27 min.", "r²SCAN single point (72 atoms, 24 k-points, spin-polarised): 23 min on 16 vCPUs (AMD EPYC).", "Together these used 34 vCPU-hours.", "Its runs, timed or not, include those on the perfect crystal, but not any shared ones behind its elements' energies and its competing phases."]}}